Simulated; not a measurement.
{"formula": "Cs3HgCd2Br9", "space_group": "P-3m1", "property": "orbital make-up of the electronic states", "method": {"name": "r²SCAN+rVV10, with Löwdin's projections of the states", "program": "our DFT code", "known_error": "In our tests on 61 crystals, our DFT code and VASP agreed within 0.05 eV on a centre and 1 point on a share nine times in ten, but another choice of orbitals often changes a share by 10 to 60% of itself, and typically moves a centre by 0.1 eV, or by 0.3 for an early metal's d and 0.7 for a metal's p."}, "notes": ["Our DFT code projects the states on free atoms' orbitals, made orthogonal by Löwdin's method, and our own script averages over energy, so counts and shares are approximate.", "A shell's centre is the mean energy of the middle 80% of its filled states, over all its element's atoms, and its marks are the means around their 10% and 90% points. Its count includes its share of the bonds, so a formally empty shell has one too.", "In our tests against measurement (in arXiv:1505.05245 and arXiv:2007.11150), r²SCAN put the d states of Zn and Cd 1.6 to 3.2 eV too high.", "Energies are from the valence-band top, and states are counted down to −17 eV. A shell may have gaps between its marks, so its centre is a mean and needn't be a level. Weight in a distant band can pull a mark far out, and the centre too.", "The shares of the highest filled and the lowest empty state are means over any states that are degenerate with them. Those within 0.3 eV can differ, since a flatter band nearby can outweigh that state.", "The empty d shell of Cs isn't projected on, so the other atoms' shares take in part of that weight.", "These states are calculated without spin–orbit coupling, which would split Br 4p, Cs 5p and Hg 5d."], "caution": "Some of these results are doubtful; see the notes after them.", "values": {"filled_shells": {"Cs 5p": {"electrons_per_atom": 6.0, "centre_eV": -6.74, "lower_mark_eV": -6.8, "upper_mark_eV": -6.7}, "Hg 5d": {"electrons_per_atom": 10.0, "centre_eV": -5.81, "lower_mark_eV": -6.1, "upper_mark_eV": -4.7}, "Cd 4d": {"electrons_per_atom": 10.0, "centre_eV": -7.54, "lower_mark_eV": -7.8, "upper_mark_eV": -7.4}, "Br 4p": {"electrons_per_atom": 5.7, "centre_eV": -1.4, "lower_mark_eV": -3.6, "upper_mark_eV": -0.5}}, "shares_within_0.3_eV_of_the_valence_band_top_percent": {"Br 4p": 90, "Hg 5d": 6, "Cd 4d": 3, "the rest": 1}, "shares_within_0.3_eV_of_the_conduction_band_bottom_percent": {"Br 4p": 11, "the rest": 89}, "shares_of_the_highest_filled_state_percent": {"Br 4p": 88, "Hg 5d": 7, "Cd 4d": 4}, "shares_of_the_lowest_empty_state_percent": {"Br 4p": 3, "the rest": 97}}, "structure": {"cell": {"a": 7.796, "c": 9.55}, "sites": [["Cs", "1a", 0, 0, 0], ["Cs", "2d", "1/3", "2/3", 0.3342], ["Hg", "1b", 0, 0, 0.5], ["Cd", "2d", "1/3", "2/3", 0.8354], ["Br", "3e", 0.5, 0, 0], ["Br", "6i", 0.1678, 0.8322, 0.6687]], "relaxed_in": "r²SCAN+rVV10", "starting_structure": "a calculated one from the Alexandria database"}, "ground_state": {"method": "r²SCAN+rVV10", "program": "our DFT code", "energy_above_hull_meV_per_atom": 21, "magnetic_order": "none"}, "notes_on_the_results": {"notes": ["The highest energy at which Cs 5p holds most of the states is −6.67 eV, and the next band begins 0.45 eV above that.", "At the conduction-band bottom the band is so light that few k-points lie near it, so the shares within 0.3 eV of it may be off by 10 points.", "The rest of the states lies in shells that aren't named, such as most elements' outer s, or in no orbital, as between the atoms. At the conduction-band bottom it is so large that the named shells are a poor description. Most metals' empty p shells aren't projected on, so their neighbours' counts and shares take in part of that weight.", "The remaining notes are on the crystal's structure and ground state.", "At its size, the gap in r²SCAN+rVV10 is typically 20 to 40% too narrow, by our tests, and can be under half the real one."]}, "run_times": {"this_property": ["Our DFT code, r²SCAN+rVV10 single point with density of states (15 atoms, 75 k-points, 384-point k-mesh for the density of states): 31 s on 16 vCPUs (Intel Xeon)."]}}